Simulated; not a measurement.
{"formula": "K3Mg(CO3)(PO4)", "space_group": "Pmmn", "property": "spin–orbit splittings at the band edges", "method": {"name": "r²SCAN with spin–orbit coupling", "program": "dft", "known_error": "In our tests on 11 semiconductors with no atom heavier than tellurium, r²SCAN's split-off energies were typically 5% under the measured ones (in Carrier and Wei, arXiv:cond-mat/0403409), while its gaps are usually too narrow, and its spin splittings have had only one test against measurement (Sakano et al., arXiv:1205.3005)."}, "notes": ["The bands, and so the gap, were made self-consistent with spin–orbit coupling, with no atom moved.", "The crystal has an inversion, which with time reversal keeps every level twofold, so no band's spins are split.", "Coordinates of k are in the reciprocal axes of the conventional cell.", "The remaining notes are on the crystal's structure and ground state.", "The gap in r²SCAN is typically 20 to 30% too narrow, by our tests."], "values": {"r²SCAN_gap_without_the_coupling_eV": 5.45, "r²SCAN_gap_with_the_coupling_eV": 5.45, "valence_top_at": "near k = (0, 0.25, 0)", "conduction_bottom_at": "Γ", "valence_spin_splitting_meV": 0, "valence_spin_splitting_coefficient_α_eV_Å": 0, "conduction_spin_splitting_meV": 0, "conduction_spin_splitting_coefficient_α_eV_Å": 0}, "structure": {"origin_choice": 2, "cell": {"a": 5.606, "b": 6.785, "c": 9.388}, "sites": [["K", "2a", 0.25, 0.25, 0.0696], ["K", "4e", 0.25, 0.5111, 0.7068], ["Mg", "2b", 0.25, 0.75, 0.35], ["C", "2b", 0.25, 0.75, 0.0811], ["P", "2a", 0.25, 0.25, 0.421], ["O", "2b", 0.25, 0.75, 0.9448], ["O", "4e", 0.25, 0.0647, 0.3261], ["O", "4f", 0.0256, 0.25, 0.5161], ["O", "4f", 0.5529, 0.25, 0.8465]], "relaxed_in": "r²SCAN", "starting_structure": "a calculated one from the Materials Project"}, "ground_state": {"method": "r²SCAN", "program": "dft", "energy_above_hull_meV_per_atom": 0, "magnetic_order": "none"}, "notes_on_the_results": {"notes": ["Without the coupling, neither edge is a threefold level that lies clear of the other bands, so no split-off energy is given.", "The remaining notes are on the crystal's structure and ground state.", "The crystal's relaxation began in space group P2_1/m with 26 atoms in the primitive cell, and ended within 0.03 Å of the higher symmetry of space group Pmmn."]}, "run_times": {"this_property": ["r²SCAN+SOC single point with band energies (26 atoms, 36 k-points, with a search for the band edges over many further k-points): 37 s on 16 vCPUs (Intel Xeon)."]}}